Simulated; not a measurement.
{"material": "amorphous Mg₄₆Si₂₉Al₁₄Ta₁₁ oxide", "family": "silicate, aluminate and oxynitride glasses", "design": {"Al": 14, "Mg": 46, "Sr": 0, "La": 0, "Y": 0, "Sc": 0, "Ta": 11, "Ti": 0, "nitrogen": 0}, "nominal_atomic_percent": {"Mg": 18.22, "Si": 11.48, "Al": 5.54, "Ta": 4.36, "O": 60.4}, "method": "A learned potential (a NEP fitted to r²SCAN) cooled 16 melts of about 401 atoms from 3663 K at 7 K/ps in LAMMPS. Anions were kept from pairing in the melts, and any percentage of N in the name is of the anions. The densities and neighbours are the potential's, at 300 K, over the 16 that stayed amorphous. The mean coordination counts the anions around a cation, which lie within 2.4 Å of Al, 2.7 Å of Mg, 2.1 Å of Si and 2.6 Å of Ta. The neighbours are counted in the same way. The rest are means over small cells, which the potential quenched faster. r²SCAN in the DFT code relaxed the atoms without spin, in a cell whose volume the potential had set, and HSE06 was run on the result. A gap lies between a cell's highest filled and lowest empty levels at Γ, so tail and defect states count. The formation energy is from the elements' crystals and O₂ and N₂ molecules, with no correction. The quench is many orders of magnitude faster than any real melt's, and the glass has no hydrogen or pores, so a deposited film may be denser or lighter. This composition may crystallise or unmix when it is really melted.", "check_against_measurements": {"summary": "This method's density was compared with 56 measurements on bulk silicate, aluminate and oxynitride glasses, of which 23 were new after the potential's last refit. It was 4% low on average and 11% low at worst, in the only glass with Ta, and a change between two glasses was off by 3.7% (root mean square). Only one glass had Ti, and every one with nitrogen also had Mg, Sr, Sc, Y or La. The number density is the same quantity over the known mean mass, so it has the same errors. No deposited film was compared, and nor was any gap, formation energy or coordination number.", "properties": {"density": {"bar": "met", "least_change_taken_as_resolved": "8%"}, "number density": {"bar": "met", "least_change_taken_as_resolved": "8%"}}}, "density_g_per_cm3": {"mean": 3.553, "standard_error": 0.018}, "atoms_per_nm3": {"mean": 80.122, "standard_error": 0.343}, "mean_coordination": {"mean": 4.635, "standard_error": 0.012}, "formation_energy_ev_per_atom": {"mean": -2.953, "standard_error": 0.003}, "r2scan_gap_ev": {"mean": 4.25, "standard_error": 0.075}, "hse06_gap_ev": {"mean": 5.382, "standard_error": 0.056}, "each_glass_density_g_per_cm3": [3.504, 3.618, 3.562, 3.636, 3.545, 3.523, 3.478, 3.702, 3.551, 3.517, 3.521, 3.498, 3.501, 3.639, 3.44, 3.616], "neighbours": {"Al": {"O": {"number": 4.239, "distance_angstrom": 1.797}}, "Mg": {"O": {"number": 4.92, "distance_angstrom": 2.093}}, "Si": {"O": {"number": 4.007, "distance_angstrom": 1.636}}, "Ta": {"O": {"number": 5.604, "distance_angstrom": 1.998}}}, "small_cells": {"asked": 6, "relaxed": 6, "with_hse06": 6, "whose_relaxation_ended_early": 0, "with_crystalline_order": 0}, "run_times": ["a learned potential's quench at 7 K/ps in LAMMPS, 4 melts to a run, 4 runs (401 to 402 atoms): 3,930 to 5,103 s each on 4 vCPUs (AMD EPYC).", "a learned potential's quench of 6 small cells in LAMMPS (81 atoms): 215 s on 4 vCPUs (AMD EPYC).", "r²SCAN relaxation, 6 runs (78 to 81 atoms): 39 to 96 s each on 16 vCPUs (AMD EPYC, Intel Xeon).", "r²SCAN single point, 6 runs (78 to 81 atoms): 6 to 15 s each on 16 vCPUs (AMD EPYC, Intel Xeon).", "HSE06 single point, 6 runs (78 to 81 atoms): 14 to 26 s each on 16 vCPUs (AMD EPYC, Intel Xeon)."]}